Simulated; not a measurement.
{"formula": "CaGa2As2O7", "space_group": "R32", "property": "lattice thermal conductivity", "of": {"temperature_K": 300}, "method": {"name": "the phonons' Boltzmann equation with three-phonon, four-phonon and isotope scattering, and wave-like tunnelling between branches, on forces from r²SCAN", "program": "The DFT code, phono3py 4.13 and FourPhonon 1.3, with our own scripts for the force constants", "known_error": "In our tests near 300 K, some in PBEsol, crystals that were too anharmonic for this method or had imaginary modes came out at 0.3 to 4 times the measured value."}, "notes": ["The crystal is taken as perfectly ordered, and any mixing of its elements on one kind of site, as in a solid solution, would usually lower the conductivity, and greatly if their masses differ widely.", "An element's sites are numbered in the order in which the structure lists them.", "Wavevectors q are in the reciprocal axes of the conventional cell.", "The remaining notes are on the crystal's structure and ground state.", "The gap in r²SCAN is typically 20 to 30% too narrow, by our tests."], "caution": "Some of these results are doubtful; see the notes after them.", "structure": {"cell": {"a": 5.174, "c": 23.58}, "sites": [["Ca", "3a", 0, 0, 0], ["Ga", "6c", 0, 0, 0.425], ["As", "6c", 0, 0, 0.2317], ["O", "3b", 0, 0, 0.5], ["O", "18f", 0.0264, 0.3103, 0.2704]], "relaxed_in": "r²SCAN", "starting_structure": "a calculated one from the Open Quantum Materials Database"}, "values": {"conductivity_W_per_m_K": null}, "ground_state": {"method": "r²SCAN", "program": "dft", "energy_above_hull_meV_per_atom": 21, "magnetic_order": "none"}, "notes_on_the_results": {"notes": ["The conductivity isn't settled, since the calculation gives its phonons a mean width of 18.7% of their frequencies, counting none as over 100%, which is too wide for the method, whose limit is 8%. That width may be the method's error, since the crystal has stiff bonds, with phonons up to 978 cm⁻¹, and where such bonds swing, as in a molecular ion, this method can overstate four-phonon scattering. Without four-phonon scattering, whose calculated rates are unsure once they are so high, the mean width would be 3.5%. The fitted force constants give no imaginary phonon.", "The solution itself came to 0.82 W/(m K), as a mean over directions. That and the figures below may be far off, and count as no values. In our tests, crystals that were too anharmonic mostly came out at 0.4 to 0.9 times their measured conductivities, but CuI at 4 times. The force constants were fitted to the forces in 118 randomly displaced supercells, with Born charges found by perturbation theory with r²SCAN.", "By direction, the solution came to 0.86 W/(m K) in the plane of a and b, and 0.75 along c.", "The heat capacity is 2.08 MJ/(m³ K). In displacements as large as classical thermal motion's, the cubic forces are 16% of the harmonic ones. The strongest bonds set that figure, which says little of a loosely held atom. Over all the modes, most of which carry little heat, the phonons' widths are on average 18.7% of their frequencies, and would be 3.5% without four-phonon scattering. Four-phonon collisions make 50% of the scattering of those that carry the heat.", "Half of the heat is carried by phonons below 107 cm⁻¹, and nine tenths below 664, in a spectrum that reaches 978 and whose widest gap runs from 329 to 540. Half is carried by free paths of over 1.2 nm, in modes that hold 2.7% of the heat capacity. Half is carried by phonons that are faster than 2.0 km/s, and half by those that live longer than 0.61 ps. These medians follow whichever modes still carry the heat, so more scattering can raise them.", "By frequency, in steps of 100 cm⁻¹ from zero, the shares of the heat are 49, 18, 12, 2, 0, 3, 10 and 5%. By branch, counted from the lowest at each wavevector, the first 6 carry 22, 10, 10, 3, 2 and 4%, and the other 30 together 48%.", "These are the 8 modes with the largest shares of the heat on this mesh of 729 wavevectors, each with its number of equivalent wavevectors, its frequency, speed and lifetime, and their joint share: branch 1 at q = (1/9, 0, 1/3), ×6, 22 cm⁻¹, 2.6 km/s, 7.4 ps, 4.5%; branch 3 at q = (0, 0, 1/3), ×2, 24 cm⁻¹, 5.0 km/s, 7.8 ps, 3.5%; branch 1 at q = (1/9, 0, 0), ×6, 16 cm⁻¹, 2.0 km/s, 7.8 ps, 3.5%; branch 1 at q = (0, 0, 1/3), ×2, 7 cm⁻¹, 1.7 km/s, 44 ps, 2.5%; branch 2 at q = (0, 0, 1/3), ×2, 9 cm⁻¹, 1.8 km/s, 37 ps, 2.2%; branch 1 at q = (1/9, 0, 2/3), ×6, 24 cm⁻¹, 2.3 km/s, 4.7 ps, 1.7%; branch 1 at q = (0, 1/9, 1/3), ×6, 25 cm⁻¹, 2.7 km/s, 2.6 ps, 1.6%; branch 2 at q = (0, 1/9, 1/3), ×6, 26 cm⁻¹, 2.8 km/s, 2.3 ps, 1.6%. The modes nearest Γ also stand for the longer waves that the mesh misses, so their shares, and those of the lowest frequencies, depend on the mesh. The four-phonon rates are sampled at random, so the lifetime and share of a mode that is scattered mostly that way can be far off.", "It would be 179% higher without four-phonon scattering, the same with one isotope of each element, and the same by relaxation times. The rise without four-phonon scattering is more than those collisions' share suggests, partly since it rests on modes with little other scattering, which are sampled coarsely. Tunnelling between modes gives 56% of it, or 0.46 W/(m K), which is left out of the shares of the heat above. Our own correction for the longest sound waves, which phono3py's mesh samples poorly, gives 3% of the conductivity. In grains of 100 nm, whose walls scatter every phonon, it is 0.80 W/(m K), or 98% as much. That includes 0.46 W/(m K) of tunnelling, which was calculated again with the walls' scattering added to the modes' widths. Of the heat in those grains, tunnelling aside, half is carried below 114 cm⁻¹ and nine tenths below 665, and the lowest three branches carry 39%. With tunnelling, the conductivity within such a grain is 0.85 W/(m K) along a, 0.85 along b and 0.71 along c. Tunnelling isn't calculated again for the mean values without four-phonon scattering and with one isotope of each element, but is held at 0.46 W/(m K).", "By the fitted force constants, the lowest optical mode at Γ is 47 cm⁻¹, moving the atoms mostly perpendicular to c, with 44% of its kinetic energy on O (35% on O2), 29% on As and 27% on Ga; and the lowest mode of the waves that double the cell, at q = (0, 0, 3/2), is 27 cm⁻¹, moving the atoms mostly perpendicular to c, with 41% of its kinetic energy on As, 27% on O (27% on O2) and 25% on Ga. Under 40 cm⁻¹ the fit can be off by tens of cm⁻¹, and can hide a weak instability. A mode can be low because its atoms are heavy, so these shares needn't show which atom is held most loosely.", "At 300 K its phonons are strongly damped. Heat then also shifts their frequencies, which is left out, and can change the value by a third or more. The widths and the four-phonon share may be too high, and the conductivity too low, since the crystal has stiff bonds, with phonons up to 978 cm⁻¹, and where such bonds swing, as in a molecular ion, this method can overstate four-phonon scattering.", "A separate calculation of its harmonic spectrum, by frozen waves, found no imaginary mode at its own wavevectors."]}, "run_times": {"this_property": ["Drawing of randomly displaced supercells: 2 s on 4 vCPUs (AMD EPYC).", "r²SCAN single point, 62 runs: from 12 s (36 atoms, 6 k-points) to 32 s (60 atoms, 4 k-points) on 4 vCPUs (AMD EPYC), summing to 22 min.", "r²SCAN single point, 60 runs: from 6 s (48 atoms, 2×2×2 k-mesh) to 16 s (60 atoms, 2×2×2 k-mesh) on 16 vCPUs (AMD EPYC), summing to 11 min.", "r²SCAN DFPT permittivity and Born charges with their ground state (12 atoms, 49 k-points, further k-points of its own for the field's response): 8 s on 16 vCPUs (AMD EPYC).", "phono3py and FourPhonon, phonon Boltzmann transport with three-phonon scattering and randomly sampled four-phonon processes, after a fit of force constants to given forces (12 atoms, 729 three-phonon q-points): 3.1 min on 16 vCPUs (AMD EPYC).", "Together these used 5.3 vCPU-hours."]}}